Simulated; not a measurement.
{"material": "amorphous SiO₂/largely crystalline HfO₂ with an oxide layer of Bi, at 3.6×10¹⁴ cations/cm²", "family": "thinner and thicker dipole layers between amorphous silica and largely crystalline hafnia", "design": {"dopant": "Bi", "codopant": null, "share": 50, "cations": 4}, "added_cations_1e14_per_cm2": {"Bi": 3.63}, "method": "Learned potentials made this structure. NEP89 quenched the two films, and PET-MAD relaxed them, and then, with every mass set to 25 u, melted the middle of the stack at 5000 K, held it at 3200 K for 4.5 ps, cooled it to 1400 K in 9 ps and then to 100 K, and relaxed it. r²SCAN at 500 eV (PAW, Γ point, dipole correction) then relaxed it for up to 12 steps, towards 0.12 eV/Å. Atoms tagged 0 stayed where the potentials put them, and those tagged 2 moved as one body. The undoped stacks' and crystalline oxides' values were calculated beforehand in the DFT code, with the same PAW files. A threshold shift is the vacuum step of a blank, which is the same stack with a layer of HfO₂, less this stack's. The blank's layer has as many cations as this one. What HSE06 adds to the blank is taken from a blank with eight. No cell was tested for whether bonds still join the silica to the hafnia.", "check_against_measurements": "At this dose the method failed its check. With La, Al and Y, mean shifts from the blank were 0.165 V off, where predicting no shift gives 0.166, though the three came out in the measured order. From the stack with no layer, which wasn't the check's zero, they were 0.05 V off. The measured values were interpolated or scaled from other doses, and the other elements and quantities are unchecked at this one. No measured shift was compared for Bi.", "limits": "There is no silicon channel, gate metal or fixed charge, and the layer was put at the interface by hand. The potentials have no explicit long-range electrostatics. PET-MAD's energies favour large dipoles more than r²SCAN's do, so it probably exaggerates differences between layers. The slab's free faces can set its gap. The melt's height is fixed by an assumed volume for each oxide, which the added thickness mostly repeats.", "note": "This is one small glass. Its step scatters from glass to glass by 0.6 to 1.2 V, depending on the layer, so only the mean of many is a prediction. A state's shares are as the DFT code divides it among the atoms, and another division would give other shares.", "zero_of_the_shifts": "The blank only adds HfO₂ to HfO₂, which should shift nothing, yet its vacuum step lies 0.21 ± 0.05 V from that of the stack with no layer, for an unknown cause. So the zero of these shifts is unsure by about that much, and those from the blank were mostly more negative than the measured ones.", "threshold_shift_of_all_cells_V": {"mean": -0.483, "standard_error": 0.069, "cells": 128, "mean_from_the_stack_with_no_layer": -0.269}, "r2SCAN": {"vacuum_step_hafnia_less_silica_eV": -1.649, "slab_gap_eV": 3.423, "highest_filled_state_shares": {"O": 0.93, "Si": 0.03, "Hf": 0.01, "Bi": 0.03}, "lowest_empty_state_shares": {"O": 0.39, "Si": 0.01, "Hf": 0.04, "Bi": 0.56}, "threshold_shift_V": -0.237, "largest_force_left_eV_per_angstrom": 0.101, "dopants": {"Bi": {"effective_coordination_number": 3.92, "oxygen_bond_angstrom": 2.199, "share_of_its_oxygens_on_Si": 0.53, "share_of_its_oxygens_on_Hf": 0.59}}, "Si_O_Si_bridges": 42, "oxygens_on_one_Si": 13, "O_O_bonds": 0}, "structure_from_the_learned_potentials": {"cell_angstrom": [10.5, 10.5, 29.0], "elements": "O O Si O Si Si Si O O O O Si O O O O O O O Si O Si O Si O Si Si O O Si O Si O O O O O Si O O Si O Si Si O O Si O O O O Si Si O O O Si O Si O O O O O O O O Si O Si Si O Hf O O Hf O Hf O O Hf O Hf O O O O O Hf Hf O O Hf O O O O Hf O O Hf O O O O O O O Hf Hf O O O O Hf O Hf O Hf Hf O O Hf Hf Hf O O Hf O O Hf O Hf O O O O Hf O Hf O O O O O Bi Bi Bi O O O O Bi O", "tags": "0111000110110110100101010110110110111100010001011111101100011000100111012211111112222121122112112121121111221221212222211222112122222111221121211111111111", "positions_angstrom": [[1.367, 3.552, 9.357], [1.126, 10.154, 12.179], [6.642, 5.22, 9.963], [4.802, 3.919, 12.578], [2.68, 0.043, 7.562], [1.785, 3.06, 7.86], [7.221, 2.867, 6.245], [4.75, 9.825, 15.816], [9.128, 9.787, 11.243], [1.906, 1.447, 7.794], [6.656, 8.616, 11.621], [5.17, 8.079, 12.12], [5.672, 4.278, 8.949], [8.587, 8.513, 14.356], [4.804, 9.246, 13.303], [3.459, 10.0, 8.908], [0.23, 8.46, 16.019], [0.466, 3.497, 6.935], [2.461, 7.602, 8.887], [10.187, 2.9, 13.123], [6.526, 1.433, 5.844], [2.008, 6.627, 14.365], [8.234, 2.994, 7.598], [7.522, 9.83, 10.919], [9.153, 5.465, 6.868], [5.605, 6.173, 14.514], [7.532, 1.319, 12.994], [6.089, 9.77, 7.078], [7.051, 0.747, 11.544], [3.769, 9.366, 14.55], [8.081, 5.749, 9.186], [0.147, 10.261, 10.864], [0.055, 3.512, 11.656], [5.876, 3.805, 6.458], [0.923, 1.324, 16.843], [0.603, 7.074, 13.687], [5.647, 6.234, 10.684], [1.155, 2.731, 10.735], [10.291, 7.312, 8.181], [7.688, 7.738, 7.656], [4.943, 3.433, 7.769], [6.343, 7.466, 15.102], [8.811, 6.591, 7.988], [9.366, 3.856, 6.715], [3.839, 0.305, 6.414], [3.935, 8.323, 11.051], [5.399, 0.698, 6.81], [2.586, 2.867, 11.448], [9.119, 1.687, 12.94], [6.755, 5.189, 13.821], [2.927, 7.969, 14.683], [0.084, 6.88, 16.239], [6.386, 4.055, 12.652], [5.242, 8.067, 8.868], [7.19, 4.281, 11.244], [9.772, 4.122, 14.05], [3.756, 8.474, 9.439], [8.5, 3.417, 5.326], [6.584, 8.789, 8.246], [2.674, 0.109, 14.342], [2.655, 5.389, 13.609], [1.533, 9.385, 7.265], [3.312, 3.668, 7.558], [7.314, 9.8, 9.294], [0.017, 10.441, 14.497], [0.505, 9.265, 9.658], [5.182, 1.82, 8.001], [9.643, 9.35, 15.209], [6.832, 2.697, 13.359], [1.236, 0.419, 13.598], [1.046, 8.33, 8.444], [0.447, 1.288, 10.394], [8.452, 9.598, 22.14], [4.954, 0.534, 23.667], [6.609, 9.17, 17.804], [1.548, 0.043, 18.299], [8.585, 10.048, 16.282], [4.959, 5.393, 17.874], [8.299, 9.324, 19.972], [5.003, 9.302, 19.922], [10.254, 2.853, 19.572], [10.199, 5.466, 21.858], [1.447, 4.347, 22.144], [3.202, 0.21, 21.855], [3.2, 5.458, 21.849], [7.107, 0.28, 14.13], [10.202, 0.215, 21.847], [8.517, 6.849, 19.545], [1.552, 5.337, 18.398], [6.702, 6.934, 23.24], [1.45, 0.532, 23.668], [3.014, 3.882, 17.816], [4.933, 10.478, 18.226], [1.447, 2.974, 23.618], [3.39, 1.32, 17.741], [0.016, 3.998, 17.985], [4.947, 2.976, 23.622], [6.789, 9.319, 15.371], [3.199, 2.932, 21.662], [6.573, 6.554, 17.833], [6.649, 2.679, 19.448], [8.449, 5.786, 23.674], [1.493, 9.307, 20.054], [1.568, 4.101, 20.042], [3.19, 6.471, 18.019], [1.434, 1.573, 19.6], [10.2, 8.189, 21.661], [6.701, 8.187, 21.657], [6.656, 7.825, 19.481], [10.201, 6.936, 23.246], [4.951, 5.784, 23.663], [4.963, 6.747, 19.713], [10.202, 2.939, 21.66], [8.43, 4.01, 19.955], [3.202, 6.931, 23.237], [3.201, 8.184, 21.653], [10.202, 1.682, 23.242], [6.703, 0.215, 21.85], [6.702, 1.68, 23.245], [3.292, 2.688, 19.538], [4.907, 1.462, 19.742], [8.452, 0.533, 23.668], [1.451, 9.598, 22.139], [3.201, 1.681, 23.246], [10.245, 8.007, 19.594], [4.869, 4.027, 19.887], [8.45, 8.228, 23.613], [3.231, 7.864, 19.567], [4.95, 8.226, 23.611], [8.453, 2.974, 23.616], [4.95, 4.343, 22.143], [6.702, 5.462, 21.852], [8.451, 4.35, 22.145], [1.045, 2.053, 13.652], [6.622, 1.166, 17.98], [9.227, 6.198, 15.709], [1.453, 8.226, 23.612], [4.952, 9.597, 22.139], [3.149, 9.286, 18.089], [8.284, 10.433, 18.265], [1.453, 5.785, 23.669], [8.719, 1.595, 19.287], [6.696, 2.936, 21.664], [10.223, 9.623, 18.312], [4.866, 5.471, 15.786], [3.355, 4.925, 11.611], [2.461, 2.434, 16.096], [9.162, 6.158, 13.55], [4.922, 6.765, 13.101], [0.011, 6.72, 17.865], [1.434, 6.786, 19.86], [1.468, 6.081, 15.889], [8.356, 5.261, 17.958], [6.481, 3.914, 17.916]]}, "structure_after_r2SCAN": {"cell_angstrom": [10.5, 10.5, 29.0], "elements": "O O Si O Si Si Si O O O O Si O O O O O O O Si O Si O Si O Si Si O O Si O Si O O O O O Si O O Si O Si Si O O Si O O O O Si Si O O O Si O Si O O O O O O O O Si O Si Si O Hf O O Hf O Hf O O Hf O Hf O O O O O Hf Hf O O Hf O O O O Hf O O Hf O O O O O O O Hf Hf O O O O Hf O Hf O Hf Hf O O Hf Hf Hf O O Hf O O Hf O Hf O O O O Hf O Hf O O O O O Bi Bi Bi O O O O Bi O", "tags": "0111000110110110100101010110110110111100010001011111101100011000100111012211111112222121122112112121121111221221212222211222112122222111221121211111111111", "positions_angstrom": [[1.367, 3.552, 9.357], [1.168, 10.09, 12.05], [6.678, 5.203, 9.939], [4.862, 3.691, 12.332], [2.68, 0.043, 7.562], [1.785, 3.06, 7.86], [7.221, 2.867, 6.245], [4.713, 9.583, 15.712], [9.122, 9.726, 11.239], [1.906, 1.447, 7.794], [6.731, 8.494, 11.558], [5.327, 7.642, 11.849], [5.672, 4.278, 8.949], [8.56, 8.26, 13.976], [5.009, 8.916, 13.342], [3.459, 10.0, 8.908], [0.198, 8.222, 15.705], [0.466, 3.497, 6.935], [2.461, 7.602, 8.887], [10.254, 2.759, 13.112], [6.526, 1.433, 5.844], [2.018, 6.339, 14.228], [8.234, 2.994, 7.598], [7.527, 9.758, 10.903], [9.153, 5.465, 6.868], [5.595, 5.937, 14.426], [7.602, 1.227, 12.891], [6.089, 9.77, 7.078], [7.039, 0.688, 11.467], [3.783, 9.076, 14.416], [8.081, 5.749, 9.186], [0.102, 10.245, 10.832], [0.149, 3.48, 11.69], [5.876, 3.805, 6.458], [0.956, 1.083, 16.557], [0.689, 6.75, 13.403], [5.792, 6.318, 10.719], [1.126, 2.646, 10.684], [10.291, 7.312, 8.181], [7.688, 7.738, 7.656], [4.943, 3.433, 7.769], [6.362, 7.179, 15.058], [8.811, 6.591, 7.988], [9.366, 3.856, 6.715], [3.839, 0.305, 6.414], [3.979, 8.204, 11.033], [5.399, 0.698, 6.81], [2.577, 2.634, 11.379], [9.185, 1.59, 12.782], [6.775, 5.024, 13.705], [2.938, 7.68, 14.539], [0.029, 6.67, 16.042], [6.416, 3.907, 12.546], [5.242, 8.067, 8.868], [7.224, 4.236, 11.162], [9.819, 3.934, 14.077], [3.756, 8.474, 9.439], [8.5, 3.417, 5.326], [6.584, 8.789, 8.246], [2.672, -0.195, 14.205], [2.684, 5.021, 13.603], [1.533, 9.385, 7.265], [3.312, 3.668, 7.558], [7.314, 9.8, 9.294], [-0.065, 10.239, 14.297], [0.505, 9.265, 9.658], [5.182, 1.82, 8.001], [9.558, 9.082, 14.917], [6.92, 2.601, 13.284], [1.235, 0.22, 13.522], [1.046, 8.33, 8.444], [0.334, 1.273, 10.327], [8.412, 9.307, 21.89], [4.914, 0.242, 23.417], [6.566, 8.874, 17.641], [1.501, -0.215, 18.017], [8.482, 9.663, 16.025], [4.892, 5.104, 17.746], [8.289, 9.058, 19.731], [4.935, 9.02, 19.699], [10.22, 2.587, 19.313], [10.159, 5.175, 21.608], [1.407, 4.056, 21.894], [3.162, -0.081, 21.606], [3.16, 5.166, 21.599], [7.205, 0.181, 14.008], [10.162, -0.076, 21.598], [8.483, 6.577, 19.298], [1.504, 5.093, 18.171], [6.662, 6.642, 22.99], [1.41, 0.241, 23.418], [2.98, 3.629, 17.597], [4.902, 10.183, 17.992], [1.407, 2.683, 23.368], [3.382, 1.066, 17.531], [-0.008, 3.75, 17.741], [4.907, 2.684, 23.372], [6.661, 9.079, 14.993], [3.159, 2.64, 21.412], [6.527, 6.233, 17.663], [6.636, 2.361, 19.189], [8.409, 5.495, 23.424], [1.447, 9.048, 19.798], [1.524, 3.832, 19.801], [3.145, 6.218, 17.795], [1.384, 1.308, 19.322], [10.16, 7.898, 21.411], [6.661, 7.896, 21.407], [6.618, 7.543, 19.26], [10.161, 6.645, 22.996], [4.911, 5.493, 23.413], [4.904, 6.474, 19.501], [10.162, 2.648, 21.41], [8.393, 3.729, 19.709], [3.162, 6.64, 22.987], [3.161, 7.892, 21.403], [10.162, 1.391, 22.992], [6.663, -0.077, 21.6], [6.662, 1.389, 22.996], [3.259, 2.401, 19.304], [4.889, 1.193, 19.519], [8.412, 0.241, 23.418], [1.411, 9.306, 21.889], [3.161, 1.389, 22.996], [10.192, 7.762, 19.347], [4.81, 3.768, 19.642], [8.41, 7.936, 23.364], [3.173, 7.606, 19.324], [4.91, 7.934, 23.361], [8.413, 2.683, 23.366], [4.91, 4.051, 21.893], [6.662, 5.171, 21.602], [8.411, 4.058, 21.896], [1.088, 1.863, 13.622], [6.584, 0.872, 17.727], [9.167, 6.052, 15.483], [1.413, 7.935, 23.362], [4.912, 9.305, 21.89], [3.091, 9.024, 17.844], [8.232, 10.129, 17.989], [1.413, 5.494, 23.42], [8.699, 1.33, 18.961], [6.656, 2.644, 21.415], [10.188, 9.362, 18.032], [4.832, 5.181, 15.636], [3.259, 4.658, 11.603], [2.524, 2.211, 15.876], [9.198, 5.922, 13.345], [4.898, 6.498, 13.006], [-0.029, 6.51, 17.649], [1.381, 6.519, 19.64], [1.405, 5.844, 15.722], [8.286, 4.967, 17.689], [6.427, 3.607, 17.688]]}, "run_times": ["melt and quench of 2 cells with the learned potential PET-MAD, 64 runs (154 atoms): 1,754 to 5,091 s each on 4 vCPUs (AMD EPYC, Intel Xeon).", "r²SCAN relaxation, 128 runs (154 atoms): 95 to 1,143 s each on 16 vCPUs (AMD EPYC, Intel Xeon).", "HSE06 single point, 4 runs (154 atoms): 344 to 1,081 s each on 16 vCPUs (AMD EPYC, Intel Xeon)."]}